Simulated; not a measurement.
{"material": "amorphous Ta₀.₉Nb₀.₁O₂.₅ on 4H-SiC", "family": "amorphous insulators on GaN and silicon carbide", "design": {"channel": "4H-SiC", "host": "Ta", "guest": "Nb", "share": 0.1, "nitrogen": 0}, "what": "one periodic stack of amorphous Ta₀.₉Nb₀.₁O₂.₅ and 4H-SiC(0001), with two interfaces", "formula": "Nb3Ta23C120H24O77Si120", "method": "Quenched from the melt with the learned potential PET-MAD, and partly relaxed in r²SCAN with the channel's inner planes held. The barriers use this stack's line-up, HSE06 edges for the channel, and dielectric-dependent PBE0 edges for the vibrating glass. The channel is two mirrored halves, whose backs are capped with hydrogen and face each other across a gap.", "check_against_measurements": {"summary": "Barriers for holes were compared with 18 photoemission values from three groups, mostly of simple oxides on GaN. A change of insulator within one group's values was 0.63 eV off, against 1.03 eV for predicting no change, but among the metal oxides alone it was hardly better than predicting no change. Barriers for electrons failed the same check (1.6 eV off, no better than no change), and oxynitrides, the interface's own dipole and the other properties are unchecked.", "properties": {"barrier for holes": {"bar": "missed, with an error in a change of 0.63 eV, where 0.5 was allowed and predicting no change gives 1.03", "least_change_taken_as_resolved": "0.65 eV"}}, "failed": {"barrier for electrons": "an error in a change of 1.63 eV, against a bar of 0.50 and 1.60 for predicting no change"}}, "known_limit": "Against 12 measured cases on GaN and SiC, ten of this method's conduction edges were within about 0.8 eV, as often high as low. MgO's was about 3 eV too low, and that of an oxide of Al and Ti 1.5 eV too high. So a change in the barrier for electrons between insulators was no better than predicting none.", "caveats": ["By our own rule, a cell is partly crystallised if its cations' strongest Bragg peak is over half a perfect crystal's. Glassy ones have 0.15 to 0.4 of it, and some lie between.", "The hybrid's gaps of these glasses can miss those of real films by about 2 eV either way. Silica's is 9.9 eV against a measured 8.9 (Afanas'ev and Stesmans, 2000), and MgO's barriers on GaN are 2.3 eV for holes and 0.1 for electrons, against a measured 1.2 and 2.8 (Supardan and colleagues, 2019)."], "quench_ps": 13.8, "partly_crystallised": false, "strongest_bragg_peak_of_the_cations": 0.346, "barriers_ev": {"electrons": -0.333, "holes": 2.646}, "r2scan_gap_at_one_k_point_ev": 2.046, "largest_force_left_ev_angstrom": 0.32, "structure_from_learned_potential": {"lattice_angstrom": [[9.228, 5.328, 0.0], [-9.228, 5.328, 0.0], [0.0, 0.0, 45.102]], "sites_fractional": [["Si", 0.9968, 0.4989, 0.608], ["Si", 0.1704, 0.83, 0.6121], ["Si", 0.0, 0.0039, 0.6074], ["Si", 0.1651, 0.3345, 0.6063], ["Si", 0.3337, 0.6698, 0.6094], ["Si", 0.3332, 0.1696, 0.6068], ["Si", 0.5004, 0.5025, 0.6073], ["Si", 0.6669, 0.8414, 0.6078], ["Si", 0.4985, 0.0009, 0.6063], ["Si", 0.6662, 0.3381, 0.6074], ["Si", 0.8323, 0.6686, 0.6073], ["Si", 0.8318, 0.1703, 0.6076], ["C", 0.1657, 0.6659, 0.595], ["C", 0.33, 0.9995, 0.5948], ["C", 0.1668, 0.1681, 0.5926], ["C", 0.3336, 0.5032, 0.5945], ["C", 0.498, 0.8339, 0.5932], ["C", 0.4996, 0.3352, 0.5934], ["C", 0.6666, 0.6718, 0.594], ["C", 0.8348, 0.0048, 0.5935], ["C", 0.6655, 0.1702, 0.5935], ["C", 0.8329, 0.5024, 0.5931], ["C", 0.0036, 0.8354, 0.5962], ["C", 0.9983, 0.3343, 0.5934], ["Si", 0.1665, 0.6669, 0.5527], ["Si", 0.3318, 0.9991, 0.5523], ["Si", 0.1665, 0.1667, 0.5514], ["Si", 0.3336, 0.5011, 0.5522], ["Si", 0.4993, 0.8328, 0.5518], ["Si", 0.5, 0.3335, 0.5517], ["Si", 0.6666, 0.6678, 0.552], ["Si", 0.8336, 0.001, 0.5518], ["Si", 0.6666, 0.1675, 0.5517], ["Si", 0.8334, 0.5004, 0.5517], ["Si", 0.0014, 0.8336, 0.5529], ["Si", 0.9994, 0.3334, 0.5517], ["C", 0.1667, 0.5, 0.5379], ["C", 0.3333, 0.8333, 0.5379], ["C", 0.1667, 1.0, 0.5379], ["C", 0.3333, 0.3333, 0.5379], ["C", 0.5, 0.6667, 0.5379], ["C", 0.5, 0.1667, 0.5379], ["C", 0.6667, 0.5, 0.5379], ["C", 0.8333, 0.8333, 0.5379], ["C", 0.6667, 1.0, 0.5379], ["C", 0.8333, 0.3333, 0.5379], ["C", 0.0, 0.6667, 0.5379], ["C", 0.0, 0.1667, 0.5379], ["Si", 0.1667, 0.5, 0.496], ["Si", 0.3333, 0.8333, 0.496], ["Si", 0.1667, 1.0, 0.496], ["Si", 0.3333, 0.3333, 0.496], ["Si", 0.5, 0.6667, 0.496], ["Si", 0.5, 0.1667, 0.496], ["Si", 0.6667, 0.5, 0.496], ["Si", 0.8333, 0.8333, 0.496], ["Si", 0.6667, 1.0, 0.496], ["Si", 0.8333, 0.3333, 0.496], ["Si", 0.0, 0.6667, 0.496], ["Si", 0.0, 0.1667, 0.496], ["C", 0.1667, 0.6667, 0.482], ["C", 0.3333, 0.0, 0.482], ["C", 0.1667, 0.1667, 0.482], ["C", 0.3333, 0.5, 0.482], ["C", 0.5, 0.8333, 0.482], ["C", 0.5, 0.3333, 0.482], ["C", 0.6667, 0.6667, 0.482], ["C", 0.8333, 0.0, 0.482], ["C", 0.6667, 0.1667, 0.482], ["C", 0.8333, 0.5, 0.482], ["C", 0.0, 0.8333, 0.482], ["C", 0.0, 0.3333, 0.482], ["Si", 0.1667, 0.6667, 0.4401], ["Si", 0.3333, 0.0, 0.4401], ["Si", 0.1667, 0.1667, 0.4401], ["Si", 0.3333, 0.5, 0.4401], ["Si", 0.5, 0.8333, 0.4401], ["Si", 0.5, 0.3333, 0.4401], ["Si", 0.6667, 0.6667, 0.4401], ["Si", 0.8333, 0.0, 0.4401], ["Si", 0.6667, 0.1667, 0.4401], ["Si", 0.8333, 0.5, 0.4401], ["Si", 0.0, 0.8333, 0.4401], ["Si", 0.0, 0.3333, 0.4401], ["C", 1.0, 0.5, 0.4263], ["C", 0.1667, 0.8333, 0.4263], ["C", 0.0, 0.0, 0.4263], ["C", 0.1667, 0.3333, 0.4263], ["C", 0.3333, 0.6667, 0.4263], ["C", 0.3333, 0.1667, 0.4263], ["C", 0.5, 0.5, 0.4263], ["C", 0.6667, 0.8333, 0.4263], ["C", 0.5, 1.0, 0.4263], ["C", 0.6667, 0.3333, 0.4263], ["C", 0.8333, 0.6667, 0.4263], ["C", 0.8333, 0.1667, 0.4263], ["Si", 1.0, 0.5, 0.3843], ["Si", 0.1667, 0.8333, 0.3843], ["Si", 0.0, 0.0, 0.3843], ["Si", 0.1667, 0.3333, 0.3843], ["Si", 0.3333, 0.6667, 0.3843], ["Si", 0.3333, 0.1667, 0.3843], ["Si", 0.5, 0.5, 0.3843], ["Si", 0.6667, 0.8333, 0.3843], ["Si", 0.5, 1.0, 0.3843], ["Si", 0.6667, 0.3333, 0.3843], ["Si", 0.8333, 0.6667, 0.3843], ["Si", 0.8333, 0.1667, 0.3843], ["C", 0.1667, 0.6667, 0.3703], ["C", 0.3333, 0.0, 0.3703], ["C", 0.1667, 0.1667, 0.3703], ["C", 0.3333, 0.5, 0.3703], ["C", 0.5, 0.8333, 0.3703], ["C", 0.5, 0.3333, 0.3703], ["C", 0.6667, 0.6667, 0.3703], ["C", 0.8333, 0.0, 0.3703], ["C", 0.6667, 0.1667, 0.3703], ["C", 0.8333, 0.5, 0.3703], ["C", 0.0, 0.8333, 0.3703], ["C", 0.0, 0.3333, 0.3703], ["H", 0.1667, 0.6667, 0.3466], ["H", 0.3333, 0.0, 0.3466], ["H", 0.1667, 0.1667, 0.3466], ["H", 0.3333, 0.5, 0.3466], ["H", 0.5, 0.8333, 0.3466], ["H", 0.5, 0.3333, 0.3466], ["H", 0.6667, 0.6667, 0.3466], ["H", 0.8333, 0.0, 0.3466], ["H", 0.6667, 0.1667, 0.3466], ["H", 0.8333, 0.5, 0.3466], ["H", 0.0, 0.8333, 0.3466], ["H", 0.0, 0.3333, 0.3466], ["Si", 0.0066, 0.4996, 0.0006], ["Si", 0.169, 0.8329, 0.0036], ["Si", 0.0031, 0.0025, 0.0024], ["Si", 0.163, 0.3329, 0.9996], ["Si", 0.3348, 0.6697, 0.0012], ["Si", 0.3322, 0.1673, 0.0005], ["Si", 0.4964, 0.4963, 0.9984], ["Si", 0.6668, 0.8367, 0.9988], ["Si", 0.4971, 0.9981, 0.9997], ["Si", 0.6702, 0.3381, 0.9974], ["Si", 0.8465, 0.6761, 0.9969], ["Si", 0.8306, 0.1646, 0.9995], ["C", 0.1682, 0.6664, 0.0158], ["C", 0.3349, 0.0022, 0.0147], ["C", 0.1681, 0.1706, 0.0148], ["C", 0.3324, 0.5, 0.0134], ["C", 0.502, 0.8352, 0.0147], ["C", 0.5024, 0.3343, 0.0132], ["C", 0.6696, 0.667, 0.0103], ["C", 0.8335, 0.0, 0.0141], ["C", 0.6649, 0.1682, 0.0127], ["C", 0.8379, 0.5042, 0.0118], ["C", 0.0028, 0.8355, 0.0155], ["C", 0.9972, 0.3297, 0.0144], ["Si", 0.1668, 0.6662, 0.0567], ["Si", 0.3342, 0.0009, 0.0562], ["Si", 0.1671, 0.1678, 0.0561], ["Si", 0.3333, 0.4998, 0.0554], ["Si", 0.5007, 0.8338, 0.0559], ["Si", 0.5009, 0.3336, 0.0552], ["Si", 0.6673, 0.6666, 0.0543], ["Si", 0.8329, 0.0001, 0.0558], ["Si", 0.6662, 0.1673, 0.0551], ["Si", 0.8338, 0.5009, 0.0547], ["Si", 0.9997, 0.833, 0.0565], ["Si", 0.9993, 0.3322, 0.0558], ["C", 0.1667, 0.5, 0.0697], ["C", 0.3333, 0.8333, 0.0697], ["C", 0.1667, 1.0, 0.0697], ["C", 0.3333, 0.3333, 0.0697], ["C", 0.5, 0.6667, 0.0697], ["C", 0.5, 0.1667, 0.0697], ["C", 0.6667, 0.5, 0.0697], ["C", 0.8333, 0.8333, 0.0697], ["C", 0.6667, 1.0, 0.0697], ["C", 0.8333, 0.3333, 0.0697], ["C", 0.0, 0.6667, 0.0697], ["C", 0.0, 0.1667, 0.0697], ["Si", 0.1667, 0.5, 0.1117], ["Si", 0.3333, 0.8333, 0.1117], ["Si", 0.1667, 1.0, 0.1117], ["Si", 0.3333, 0.3333, 0.1117], ["Si", 0.5, 0.6667, 0.1117], ["Si", 0.5, 0.1667, 0.1117], ["Si", 0.6667, 0.5, 0.1117], ["Si", 0.8333, 0.8333, 0.1117], ["Si", 0.6667, 1.0, 0.1117], ["Si", 0.8333, 0.3333, 0.1117], ["Si", 0.0, 0.6667, 0.1117], ["Si", 0.0, 0.1667, 0.1117], ["C", 0.1667, 0.6667, 0.1256], ["C", 0.3333, 0.0, 0.1256], ["C", 0.1667, 0.1667, 0.1256], ["C", 0.3333, 0.5, 0.1256], ["C", 0.5, 0.8333, 0.1256], ["C", 0.5, 0.3333, 0.1256], ["C", 0.6667, 0.6667, 0.1256], ["C", 0.8333, 0.0, 0.1256], ["C", 0.6667, 0.1667, 0.1256], ["C", 0.8333, 0.5, 0.1256], ["C", 0.0, 0.8333, 0.1256], ["C", 0.0, 0.3333, 0.1256], ["Si", 0.1667, 0.6667, 0.1675], ["Si", 0.3333, 0.0, 0.1675], ["Si", 0.1667, 0.1667, 0.1675], ["Si", 0.3333, 0.5, 0.1675], ["Si", 0.5, 0.8333, 0.1675], ["Si", 0.5, 0.3333, 0.1675], ["Si", 0.6667, 0.6667, 0.1675], ["Si", 0.8333, 0.0, 0.1675], ["Si", 0.6667, 0.1667, 0.1675], ["Si", 0.8333, 0.5, 0.1675], ["Si", 0.0, 0.8333, 0.1675], ["Si", 0.0, 0.3333, 0.1675], ["C", 1.0, 0.5, 0.1813], ["C", 0.1667, 0.8333, 0.1813], ["C", 0.0, 0.0, 0.1813], ["C", 0.1667, 0.3333, 0.1813], ["C", 0.3333, 0.6667, 0.1813], ["C", 0.3333, 0.1667, 0.1813], ["C", 0.5, 0.5, 0.1813], ["C", 0.6667, 0.8333, 0.1813], ["C", 0.5, 1.0, 0.1813], ["C", 0.6667, 0.3333, 0.1813], ["C", 0.8333, 0.6667, 0.1813], ["C", 0.8333, 0.1667, 0.1813], ["Si", 1.0, 0.5, 0.2233], ["Si", 0.1667, 0.8333, 0.2233], ["Si", 0.0, 0.0, 0.2233], ["Si", 0.1667, 0.3333, 0.2233], ["Si", 0.3333, 0.6667, 0.2233], ["Si", 0.3333, 0.1667, 0.2233], ["Si", 0.5, 0.5, 0.2233], ["Si", 0.6667, 0.8333, 0.2233], ["Si", 0.5, 1.0, 0.2233], ["Si", 0.6667, 0.3333, 0.2233], ["Si", 0.8333, 0.6667, 0.2233], ["Si", 0.8333, 0.1667, 0.2233], ["C", 0.1667, 0.6667, 0.2373], ["C", 0.3333, 0.0, 0.2373], ["C", 0.1667, 0.1667, 0.2373], ["C", 0.3333, 0.5, 0.2373], ["C", 0.5, 0.8333, 0.2373], ["C", 0.5, 0.3333, 0.2373], ["C", 0.6667, 0.6667, 0.2373], ["C", 0.8333, 0.0, 0.2373], ["C", 0.6667, 0.1667, 0.2373], ["C", 0.8333, 0.5, 0.2373], ["C", 0.0, 0.8333, 0.2373], ["C", 0.0, 0.3333, 0.2373], ["H", 0.1667, 0.6667, 0.261], ["H", 0.3333, 0.0, 0.261], ["H", 0.1667, 0.1667, 0.261], ["H", 0.3333, 0.5, 0.261], ["H", 0.5, 0.8333, 0.261], ["H", 0.5, 0.3333, 0.261], ["H", 0.6667, 0.6667, 0.261], ["H", 0.8333, 0.0, 0.261], ["H", 0.6667, 0.1667, 0.261], ["H", 0.8333, 0.5, 0.261], ["H", 0.0, 0.8333, 0.261], ["H", 0.0, 0.3333, 0.261], ["O", 0.4237, 0.9541, 0.7962], ["O", 0.1756, 0.833, 0.9672], ["Ta", 0.3458, 0.3166, 0.9351], ["O", 0.0072, 0.2686, 0.9012], ["Ta", 0.8339, 0.3483, 0.6732], ["Nb", 0.9806, 0.8909, 0.8266], ["O", 0.6654, 0.8586, 0.963], ["Ta", 0.7296, 0.2803, 0.834], ["O", 0.0994, 0.3582, 0.8109], ["O", 0.6729, 0.178, 0.6887], ["O", 0.7282, 0.5502, 0.9005], ["Ta", 0.2943, 0.7681, 0.6802], ["O", 0.369, 0.4752, 0.8339], ["O", 0.4914, 0.8656, 0.9148], ["O", 0.4904, 0.3146, 0.9137], ["O", 0.8153, 0.1771, 0.6441], ["O", 0.5671, 0.8043, 0.8111], ["O", 0.7368, 0.3293, 0.872], ["O", 0.6726, 0.8749, 0.6429], ["O", 0.6732, 0.3579, 0.644], ["Ta", 0.4916, 0.493, 0.7404], ["O", 0.4683, 0.4675, 0.9626], ["O", 0.1559, 0.0337, 0.6949], ["O", 0.7591, 0.9894, 0.7666], ["O", 0.8993, 0.9478, 0.8582], ["O", 0.6536, 0.1807, 0.7804], ["O", 0.5164, 0.8335, 0.6946], ["O", 0.1409, 0.1038, 0.9181], ["O", 0.328, 0.2276, 0.7982], ["Nb", 0.6741, 0.0047, 0.9348], ["O", 0.7897, 0.4785, 0.6927], ["O", 0.1524, 0.1954, 0.8594], ["Nb", 0.643, 0.0039, 0.7937], ["O", 0.595, 0.7014, 0.8676], ["O", 0.895, 0.7136, 0.9614], ["O", 0.976, 0.4777, 0.644], ["O", 0.1997, 0.2987, 0.6971], ["O", 0.0688, 0.478, 0.7558], ["Ta", 0.1709, 0.1726, 0.6649], ["O", 0.8168, 0.6548, 0.6433], ["O", 0.9253, 0.8397, 0.9071], ["O", 0.1888, 0.815, 0.6483], ["O", 0.8808, 0.832, 0.793], ["O", 0.1991, 0.6245, 0.9156], ["O", 0.3198, 0.1677, 0.9647], ["O", 0.1559, 0.767, 0.7125], ["O", 0.963, 0.3443, 0.701], ["O", 0.0937, 0.7043, 0.7988], ["O", 0.8135, 0.1499, 0.9635], ["O", 0.9061, 0.4249, 0.9194], ["Ta", 0.7068, 0.8342, 0.7152], ["O", 0.2714, 0.4201, 0.915], ["O", 0.0154, 0.9983, 0.9665], ["Ta", 0.6408, 0.0032, 0.6702], ["O", 0.8748, 0.8711, 0.7342], ["O", 0.5134, 0.4983, 0.6434], ["Ta", 0.4872, 0.2168, 0.7804], ["O", 0.0394, 0.1974, 0.7469], ["Ta", 0.4489, 0.6784, 0.84], ["Ta", 0.2398, 0.9645, 0.7207], ["O", 0.4044, 0.107, 0.7468], ["Ta", 0.7084, 0.3555, 0.9181], ["O", 0.2106, 0.8877, 0.9167], ["Ta", 0.7757, 0.7131, 0.8801], ["Ta", 0.2705, 0.8246, 0.8199], ["O", 0.3359, 0.6813, 0.6456], ["Ta", 0.0747, 0.5122, 0.795], ["O", 0.3322, 0.6841, 0.9656], ["O", 0.7044, 0.7038, 0.6891], ["Ta", 0.0956, 0.4338, 0.9303], ["O", 0.8066, 0.9996, 0.9084], ["O", 0.5516, 0.2545, 0.8238], ["O", 0.1774, 0.9254, 0.8338], ["O", 0.734, 0.1014, 0.8295], ["O", 0.2402, 0.5852, 0.7024], ["O", 0.0095, 0.0243, 0.644], ["O", 0.1603, 0.3214, 0.6422], ["Ta", 0.1376, 0.4021, 0.7212], ["O", 0.3042, 0.4313, 0.7498], ["O", 0.5129, 0.4398, 0.703], ["Ta", 0.9844, 0.0209, 0.7631], ["O", 0.0392, 0.4955, 0.9659], ["Ta", 0.0542, 0.8842, 0.94], ["O", 0.5717, 0.4079, 0.766], ["O", 0.7944, 0.0133, 0.6961], ["Ta", 0.3192, 0.8074, 0.9352], ["O", 0.2762, 0.6388, 0.8097], ["O", 0.6514, 0.1581, 0.9181], ["O", 0.8708, 0.6971, 0.8474], ["O", 0.502, 0.9982, 0.6422], ["O", 0.0481, 0.0875, 0.8061], ["O", 0.6797, 0.3546, 0.961], ["Ta", 0.6676, 0.5274, 0.6696], ["O", 0.3632, 0.7913, 0.8538], ["O", 0.3834, 0.9689, 0.6943], ["O", 0.4825, 0.9788, 0.9635], ["O", 0.1562, 0.3303, 0.963], ["Ta", 0.2148, 0.2795, 0.8226], ["O", 0.8873, 0.4301, 0.8135], ["Ta", 0.0044, 0.0999, 0.8917], ["O", 0.572, 0.691, 0.7449], ["O", 0.135, 0.9837, 0.7558], ["O", 0.3268, 0.1804, 0.6438]]}, "structure_after_r2scan": {"lattice_angstrom": [[9.228, 5.328, 0.0], [-9.228, 5.328, 0.0], [0.0, 0.0, 45.102]], "sites_fractional": [["Si", 0.9961, 0.4952, 0.6088], ["Si", 0.1628, 0.8264, 0.6091], ["Si", 0.9987, 0.9995, 0.6068], ["Si", 0.1651, 0.3308, 0.6066], ["Si", 0.3302, 0.6666, 0.6088], ["Si", 0.3328, 0.1668, 0.6064], ["Si", 0.5015, 0.5002, 0.607], ["Si", 0.6638, 0.8337, 0.6067], ["Si", 0.4984, 0.9971, 0.6069], ["Si", 0.6657, 0.3332, 0.6067], ["Si", 0.8313, 0.6641, 0.6061], ["Si", 0.8299, 0.1651, 0.6071], ["C", 0.1626, 0.662, 0.5942], ["C", 0.33, 0.9969, 0.5949], ["C", 0.1659, 0.1651, 0.5925], ["C", 0.333, 0.5003, 0.5949], ["C", 0.496, 0.8302, 0.593], ["C", 0.4992, 0.3323, 0.5932], ["C", 0.666, 0.6677, 0.5932], ["C", 0.8326, 0.0, 0.5936], ["C", 0.6643, 0.1659, 0.5933], ["C", 0.8331, 0.4981, 0.593], ["C", 0.9995, 0.8323, 0.5944], ["C", 0.998, 0.3312, 0.594], ["Si", 0.1657, 0.6656, 0.5523], ["Si", 0.3324, 0.9989, 0.5522], ["Si", 0.1664, 0.1663, 0.5513], ["Si", 0.3335, 0.5005, 0.5522], ["Si", 0.4987, 0.8322, 0.5517], ["Si", 0.4999, 0.333, 0.5515], ["Si", 0.6663, 0.667, 0.5516], ["Si", 0.8334, 0.0002, 0.5517], ["Si", 0.6663, 0.1666, 0.5516], ["Si", 0.8337, 0.4995, 0.5516], ["Si", 0.0003, 0.8332, 0.552], ["Si", 0.9995, 0.3331, 0.5519], ["C", 0.1667, 0.5, 0.5379], ["C", 0.3333, 0.8333, 0.5379], ["C", 0.1667, 1.0, 0.5379], ["C", 0.3333, 0.3333, 0.5379], ["C", 0.5, 0.6667, 0.5379], ["C", 0.5, 0.1667, 0.5379], ["C", 0.6667, 0.5, 0.5379], ["C", 0.8333, 0.8333, 0.5379], ["C", 0.6667, 1.0, 0.5379], ["C", 0.8333, 0.3333, 0.5379], ["C", 0.0, 0.6667, 0.5379], ["C", 0.0, 0.1667, 0.5379], ["Si", 0.1667, 0.5, 0.496], ["Si", 0.3333, 0.8333, 0.496], ["Si", 0.1667, 1.0, 0.496], ["Si", 0.3333, 0.3333, 0.496], ["Si", 0.5, 0.6667, 0.496], ["Si", 0.5, 0.1667, 0.496], ["Si", 0.6667, 0.5, 0.496], ["Si", 0.8333, 0.8333, 0.496], ["Si", 0.6667, 1.0, 0.496], ["Si", 0.8333, 0.3333, 0.496], ["Si", 0.0, 0.6667, 0.496], ["Si", 0.0, 0.1667, 0.496], ["C", 0.1667, 0.6667, 0.482], ["C", 0.3333, 0.0, 0.482], ["C", 0.1667, 0.1667, 0.482], ["C", 0.3333, 0.5, 0.482], ["C", 0.5, 0.8333, 0.482], ["C", 0.5, 0.3333, 0.482], ["C", 0.6667, 0.6667, 0.482], ["C", 0.8333, 0.0, 0.482], ["C", 0.6667, 0.1667, 0.482], ["C", 0.8333, 0.5, 0.482], ["C", 0.0, 0.8333, 0.482], ["C", 0.0, 0.3333, 0.482], ["Si", 0.1667, 0.6667, 0.4401], ["Si", 0.3333, 0.0, 0.4401], ["Si", 0.1667, 0.1667, 0.4401], ["Si", 0.3333, 0.5, 0.4401], ["Si", 0.5, 0.8333, 0.4401], ["Si", 0.5, 0.3333, 0.4401], ["Si", 0.6667, 0.6667, 0.4401], ["Si", 0.8333, 0.0, 0.4401], ["Si", 0.6667, 0.1667, 0.4401], ["Si", 0.8333, 0.5, 0.4401], ["Si", 0.0, 0.8333, 0.4401], ["Si", 0.0, 0.3333, 0.4401], ["C", 1.0, 0.5, 0.4263], ["C", 0.1667, 0.8333, 0.4263], ["C", 0.0, 0.0, 0.4263], ["C", 0.1667, 0.3333, 0.4263], ["C", 0.3333, 0.6667, 0.4263], ["C", 0.3333, 0.1667, 0.4263], ["C", 0.5, 0.5, 0.4263], ["C", 0.6667, 0.8333, 0.4263], ["C", 0.5, 1.0, 0.4263], ["C", 0.6667, 0.3333, 0.4263], ["C", 0.8333, 0.6667, 0.4263], ["C", 0.8333, 0.1667, 0.4263], ["Si", 1.0, 0.5, 0.3843], ["Si", 0.1667, 0.8333, 0.3843], ["Si", 0.0, 0.0, 0.3843], ["Si", 0.1667, 0.3333, 0.3843], ["Si", 0.3333, 0.6667, 0.3843], ["Si", 0.3333, 0.1667, 0.3843], ["Si", 0.5, 0.5, 0.3843], ["Si", 0.6667, 0.8333, 0.3843], ["Si", 0.5, 1.0, 0.3843], ["Si", 0.6667, 0.3333, 0.3843], ["Si", 0.8333, 0.6667, 0.3843], ["Si", 0.8333, 0.1667, 0.3843], ["C", 0.1667, 0.6667, 0.3703], ["C", 0.3333, 0.0, 0.3703], ["C", 0.1667, 0.1667, 0.3703], ["C", 0.3333, 0.5, 0.3703], ["C", 0.5, 0.8333, 0.3703], ["C", 0.5, 0.3333, 0.3703], ["C", 0.6667, 0.6667, 0.3703], ["C", 0.8333, 0.0, 0.3703], ["C", 0.6667, 0.1667, 0.3703], ["C", 0.8333, 0.5, 0.3703], ["C", 0.0, 0.8333, 0.3703], ["C", 0.0, 0.3333, 0.3703], ["H", 0.1667, 0.6667, 0.3466], ["H", 0.3333, 0.0, 0.3466], ["H", 0.1667, 0.1667, 0.3466], ["H", 0.3333, 0.5, 0.3466], ["H", 0.5, 0.8333, 0.3466], ["H", 0.5, 0.3333, 0.3466], ["H", 0.6667, 0.6667, 0.3466], ["H", 0.8333, 0.0, 0.3466], ["H", 0.6667, 0.1667, 0.3466], ["H", 0.8333, 0.5, 0.3466], ["H", 0.0, 0.8333, 0.3466], ["H", 0.0, 0.3333, 0.3466], ["Si", 0.0055, 0.4988, 0.001], ["Si", 0.17, 0.832, 0.0041], ["Si", 0.0033, 0.0029, 0.0026], ["Si", 0.1632, 0.3329, 0.0], ["Si", 0.3348, 0.6688, 0.0015], ["Si", 0.3323, 0.167, 0.0007], ["Si", 0.4957, 0.4959, 0.9986], ["Si", 0.6662, 0.8358, 0.9993], ["Si", 0.4983, 0.9979, 0.9998], ["Si", 0.6696, 0.3379, 0.9987], ["Si", 0.8472, 0.6767, 0.9971], ["Si", 0.8309, 0.1641, 0.9996], ["C", 0.1679, 0.6652, 0.0158], ["C", 0.3357, 0.002, 0.0146], ["C", 0.1682, 0.1702, 0.0149], ["C", 0.3327, 0.5, 0.0136], ["C", 0.5017, 0.8345, 0.0148], ["C", 0.5019, 0.3341, 0.0134], ["C", 0.6695, 0.6665, 0.0101], ["C", 0.8336, 0.9997, 0.0141], ["C", 0.6656, 0.168, 0.0127], ["C", 0.8382, 0.5047, 0.012], ["C", 0.0039, 0.8361, 0.0154], ["C", 0.9969, 0.3293, 0.0144], ["Si", 0.1667, 0.6659, 0.0568], ["Si", 0.3344, 0.0009, 0.0562], ["Si", 0.167, 0.1678, 0.0562], ["Si", 0.3331, 0.4997, 0.0556], ["Si", 0.5005, 0.8337, 0.056], ["Si", 0.5004, 0.3334, 0.0554], ["Si", 0.6673, 0.6663, 0.0544], ["Si", 0.8331, 0.0001, 0.0558], ["Si", 0.6662, 0.1669, 0.0552], ["Si", 0.8341, 0.5013, 0.055], ["Si", 0.9999, 0.8331, 0.0565], ["Si", 0.9991, 0.332, 0.0559], ["C", 0.1667, 0.5, 0.0697], ["C", 0.3333, 0.8333, 0.0697], ["C", 0.1667, 1.0, 0.0697], ["C", 0.3333, 0.3333, 0.0697], ["C", 0.5, 0.6667, 0.0697], ["C", 0.5, 0.1667, 0.0697], ["C", 0.6667, 0.5, 0.0697], ["C", 0.8333, 0.8333, 0.0697], ["C", 0.6667, 1.0, 0.0697], ["C", 0.8333, 0.3333, 0.0697], ["C", 0.0, 0.6667, 0.0697], ["C", 0.0, 0.1667, 0.0697], ["Si", 0.1667, 0.5, 0.1117], ["Si", 0.3333, 0.8333, 0.1117], ["Si", 0.1667, 1.0, 0.1117], ["Si", 0.3333, 0.3333, 0.1117], ["Si", 0.5, 0.6667, 0.1117], ["Si", 0.5, 0.1667, 0.1117], ["Si", 0.6667, 0.5, 0.1117], ["Si", 0.8333, 0.8333, 0.1117], ["Si", 0.6667, 1.0, 0.1117], ["Si", 0.8333, 0.3333, 0.1117], ["Si", 0.0, 0.6667, 0.1117], ["Si", 0.0, 0.1667, 0.1117], ["C", 0.1667, 0.6667, 0.1256], ["C", 0.3333, 0.0, 0.1256], ["C", 0.1667, 0.1667, 0.1256], ["C", 0.3333, 0.5, 0.1256], ["C", 0.5, 0.8333, 0.1256], ["C", 0.5, 0.3333, 0.1256], ["C", 0.6667, 0.6667, 0.1256], ["C", 0.8333, 0.0, 0.1256], ["C", 0.6667, 0.1667, 0.1256], ["C", 0.8333, 0.5, 0.1256], ["C", 0.0, 0.8333, 0.1256], ["C", 0.0, 0.3333, 0.1256], ["Si", 0.1667, 0.6667, 0.1675], ["Si", 0.3333, 0.0, 0.1675], ["Si", 0.1667, 0.1667, 0.1675], ["Si", 0.3333, 0.5, 0.1675], ["Si", 0.5, 0.8333, 0.1675], ["Si", 0.5, 0.3333, 0.1675], ["Si", 0.6667, 0.6667, 0.1675], ["Si", 0.8333, 0.0, 0.1675], ["Si", 0.6667, 0.1667, 0.1675], ["Si", 0.8333, 0.5, 0.1675], ["Si", 0.0, 0.8333, 0.1675], ["Si", 0.0, 0.3333, 0.1675], ["C", 1.0, 0.5, 0.1813], ["C", 0.1667, 0.8333, 0.1813], ["C", 0.0, 0.0, 0.1813], ["C", 0.1667, 0.3333, 0.1813], ["C", 0.3333, 0.6667, 0.1813], ["C", 0.3333, 0.1667, 0.1813], ["C", 0.5, 0.5, 0.1813], ["C", 0.6667, 0.8333, 0.1813], ["C", 0.5, 1.0, 0.1813], ["C", 0.6667, 0.3333, 0.1813], ["C", 0.8333, 0.6667, 0.1813], ["C", 0.8333, 0.1667, 0.1813], ["Si", 1.0, 0.5, 0.2233], ["Si", 0.1667, 0.8333, 0.2233], ["Si", 0.0, 0.0, 0.2233], ["Si", 0.1667, 0.3333, 0.2233], ["Si", 0.3333, 0.6667, 0.2233], ["Si", 0.3333, 0.1667, 0.2233], ["Si", 0.5, 0.5, 0.2233], ["Si", 0.6667, 0.8333, 0.2233], ["Si", 0.5, 1.0, 0.2233], ["Si", 0.6667, 0.3333, 0.2233], ["Si", 0.8333, 0.6667, 0.2233], ["Si", 0.8333, 0.1667, 0.2233], ["C", 0.1667, 0.6667, 0.2373], ["C", 0.3333, 0.0, 0.2373], ["C", 0.1667, 0.1667, 0.2373], ["C", 0.3333, 0.5, 0.2373], ["C", 0.5, 0.8333, 0.2373], ["C", 0.5, 0.3333, 0.2373], ["C", 0.6667, 0.6667, 0.2373], ["C", 0.8333, 0.0, 0.2373], ["C", 0.6667, 0.1667, 0.2373], ["C", 0.8333, 0.5, 0.2373], ["C", 0.0, 0.8333, 0.2373], ["C", 0.0, 0.3333, 0.2373], ["H", 0.1667, 0.6667, 0.261], ["H", 0.3333, 0.0, 0.261], ["H", 0.1667, 0.1667, 0.261], ["H", 0.3333, 0.5, 0.261], ["H", 0.5, 0.8333, 0.261], ["H", 0.5, 0.3333, 0.261], ["H", 0.6667, 0.6667, 0.261], ["H", 0.8333, 0.0, 0.261], ["H", 0.6667, 0.1667, 0.261], ["H", 0.8333, 0.5, 0.261], ["H", 0.0, 0.8333, 0.261], ["H", 0.0, 0.3333, 0.261], ["O", 0.4122, 0.9656, 0.8072], ["O", 0.1791, 0.8295, 0.9675], ["Ta", 0.34, 0.3158, 0.9357], ["O", 0.9843, 0.2434, 0.9055], ["Ta", 0.8289, 0.3241, 0.6734], ["Nb", 0.9599, 0.8636, 0.832], ["O", 0.6631, 0.8576, 0.9634], ["Ta", 0.7348, 0.3096, 0.8394], ["O", 0.1171, 0.3417, 0.8091], ["O", 0.6686, 0.1531, 0.6893], ["O", 0.723, 0.5773, 0.9106], ["Ta", 0.2158, 0.7147, 0.6764], ["O", 0.378, 0.4611, 0.8363], ["O", 0.4923, 0.866, 0.9147], ["O", 0.4868, 0.3147, 0.9146], ["O", 0.8145, 0.1662, 0.6437], ["O", 0.565, 0.8001, 0.816], ["O", 0.708, 0.3679, 0.8747], ["O", 0.6608, 0.8497, 0.6423], ["O", 0.6745, 0.3466, 0.6435], ["Ta", 0.4886, 0.4623, 0.7367], ["O", 0.4647, 0.467, 0.9627], ["O", 0.1838, 0.0329, 0.6942], ["O", 0.8212, 0.0339, 0.7925], ["O", 0.8919, 0.9576, 0.8589], ["O", 0.6364, 0.1319, 0.7783], ["O", 0.5509, 0.8272, 0.6996], ["O", 0.1509, 0.1114, 0.9194], ["O", 0.332, 0.2043, 0.8003], ["Nb", 0.6721, 0.0019, 0.9356], ["O", 0.7841, 0.4525, 0.6927], ["O", 0.1518, 0.1937, 0.8628], ["Nb", 0.6537, 0.0071, 0.8053], ["O", 0.5732, 0.698, 0.8743], ["O", 0.9009, 0.7189, 0.9615], ["O", 0.9828, 0.4765, 0.6456], ["O", 0.1856, 0.2755, 0.6984], ["O", 0.0583, 0.4562, 0.757], ["Ta", 0.1692, 0.1626, 0.6645], ["O", 0.8208, 0.6469, 0.6419], ["O", 0.9575, 0.8593, 0.9056], ["O", 0.1578, 0.8043, 0.6453], ["O", 0.8817, 0.8095, 0.7966], ["O", 0.1933, 0.6211, 0.9162], ["O", 0.3189, 0.1657, 0.9648], ["O", 0.0844, 0.7333, 0.7065], ["O", 0.9518, 0.3147, 0.7017], ["O", 0.1089, 0.6941, 0.796], ["O", 0.8142, 0.1483, 0.9632], ["O", 0.9024, 0.4256, 0.9181], ["Ta", 0.7181, 0.8199, 0.712], ["O", 0.2599, 0.414, 0.9144], ["O", 0.0154, 0.0007, 0.9664], ["Ta", 0.6394, 0.9794, 0.6705], ["O", 0.8338, 0.906, 0.7446], ["O", 0.5226, 0.5003, 0.6428], ["Ta", 0.4718, 0.1706, 0.7796], ["O", 0.0529, 0.1936, 0.7514], ["Ta", 0.4422, 0.6625, 0.8436], ["Ta", 0.2079, 0.9213, 0.721], ["O", 0.3753, 0.0439, 0.7484], ["Ta", 0.7026, 0.3579, 0.9201], ["O", 0.2236, 0.8967, 0.9174], ["Ta", 0.7602, 0.7344, 0.8896], ["Ta", 0.2587, 0.805, 0.8244], ["O", 0.3182, 0.674, 0.6452], ["Ta", 0.0834, 0.4983, 0.7962], ["O", 0.3333, 0.6816, 0.9656], ["O", 0.7524, 0.6902, 0.692], ["Ta", 0.0877, 0.4287, 0.931], ["O", 0.7882, 0.9539, 0.9093], ["O", 0.5879, 0.2898, 0.8169], ["O", 0.1415, 0.8694, 0.8419], ["O", 0.7056, 0.1179, 0.8408], ["O", 0.2085, 0.5589, 0.7015], ["O", 0.012, 0.014, 0.6435], ["O", 0.1627, 0.3142, 0.6427], ["Ta", 0.1282, 0.3814, 0.7229], ["O", 0.3093, 0.4342, 0.7468], ["O", 0.5074, 0.4245, 0.698], ["Ta", 0.9895, 0.0204, 0.7696], ["O", 0.0337, 0.4927, 0.9658], ["Ta", 0.0649, 0.8895, 0.9415], ["O", 0.5465, 0.3468, 0.759], ["O", 0.8146, 0.9917, 0.6893], ["Ta", 0.3199, 0.8045, 0.9354], ["O", 0.2772, 0.6225, 0.8126], ["O", 0.66, 0.1637, 0.9175], ["O", 0.8255, 0.6892, 0.8547], ["O", 0.5076, 0.992, 0.6427], ["O", 0.0679, 0.0642, 0.8111], ["O", 0.678, 0.3538, 0.9623], ["Ta", 0.6753, 0.5166, 0.6684], ["O", 0.3446, 0.7608, 0.8579], ["O", 0.3455, 0.8842, 0.6956], ["O", 0.488, 0.98, 0.9632], ["O", 0.1548, 0.3293, 0.9633], ["Ta", 0.2259, 0.2663, 0.8255], ["O", 0.9141, 0.4294, 0.8202], ["Ta", 0.0018, 0.0882, 0.8938], ["O", 0.5968, 0.6559, 0.7421], ["O", 0.1013, 0.9435, 0.7533], ["O", 0.3271, 0.177, 0.6432]]}, "definitions": "The barrier for holes is the channel's valence edge less the insulator's, and that for electrons is the insulator's conduction edge less the channel's. By our own rule, the glass's valence edge passes over one filled level for every 20 anions, which in oxides usually puts it 0.2 to 0.7 eV under the highest, and with nitrogen can put it further. Its conduction edge passes over up to as many empty levels that are spread over fewer than ten atoms.", "run_times": ["r²SCAN and HSE06 on the channel's crystal (8 atoms): 8 s on 16 vCPUs (Intel Xeon).", "melt, quench and vibrations of the glass with PET-MAD, 6 runs (98 atoms): 965 to 2,458 s each on 4 vCPUs (AMD EPYC, Intel Xeon).", "r²SCAN relaxation of the glass in the DFT code, 6 runs (98 atoms): 195 to 579 s each on 16 vCPUs (AMD EPYC, Intel Xeon).", "levels of the glass in the DFT code, once with HSE06 and twice with dielectric-dependent PBE0, 6 runs (98 atoms): 255 to 442 s each on 16 vCPUs (AMD EPYC, Intel Xeon).", "melt and quench of the insulator on the channel with PET-MAD, 10 runs (271 atoms): 1,067 to 1,837 s each on 16 vCPUs (AMD EPYC).", "r²SCAN relaxation of the stack in the DFT code, 10 runs (367 atoms): 214 to 803 s each on 16 vCPUs (AMD EPYC, Intel Xeon)."]}